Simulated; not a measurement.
{"formula": "Zr3Ru4Zn", "space_group": "R-3m", "property": "electric field gradients and quadrupole couplings", "method": {"name": "r²SCAN", "program": "dft", "known_error": "In our tests on 74 crystals, 83 quadrupole couplings of various elements lay typically 10% from the measured ones, and within 25% four times in five, though small ones can be far off."}, "notes": ["The gradients are for atoms at rest. Vzz is the tensor's principal value of largest size. A coupling is the size of eQVzz/h, for the isotope's tabulated quadrupole moment Q (Stone, IAEA, INDC(NDS)-0833, 2021). A site's number counts its element's sites in the structure's order."], "caution": "Some of these results are doubtful; see the notes after them.", "values": {"sites": {"Zr1": {"Vzz_1e21_V_per_m2": 2.18, "asymmetry": 0.0, "isotope": "91Zr", "quadrupole_coupling_size_MHz": 9.29, "highest_NQR_line_MHz": 2.79}, "Zr2": {"Vzz_1e21_V_per_m2": 2.08, "asymmetry": 0.0, "isotope": "91Zr", "quadrupole_coupling_size_MHz": 8.86, "highest_NQR_line_MHz": 2.66}, "Ru1": {"Vzz_1e21_V_per_m2": 10.9, "asymmetry": 0.0, "isotope": "101Ru", "quadrupole_coupling_size_MHz": 121, "highest_NQR_line_MHz": 36.3}, "Ru2": {"Vzz_1e21_V_per_m2": -2.38, "asymmetry": 0.0, "isotope": "101Ru", "quadrupole_coupling_size_MHz": 26.5, "highest_NQR_line_MHz": 7.96}, "Zn": {"Vzz_1e21_V_per_m2": -0.28, "asymmetry": 0.0, "Vzz_axis": "along c (towards a neighbouring Ru)", "isotope": "67Zn", "quadrupole_coupling_size_MHz": 0.821, "highest_NQR_line_MHz": 0.246}}}, "structure": {"cell": {"a": 4.537, "c": 21.919}, "sites": [["Zr", "3a", 0, 0, 0], ["Zr", "6c", 0, 0, 0.2428], ["Ru", "6c", 0, 0, 0.1221], ["Ru", "6c", 0, 0, 0.3756], ["Zn", "3b", 0, 0, 0.5]], "relaxed_in": "r²SCAN", "starting_structure": "a guess, made by putting other elements into another crystal's structure, and relaxing or resizing it with learned potentials"}, "ground_state": {"method": "r²SCAN", "program": "dft", "energy_above_hull_meV_per_atom": 2, "magnetic_order": "none"}, "notes_on_the_results": {"notes": ["At Zr1, Zr2, Ru1 and Ru2, a coarser mesh of k-points may change the gradient by up to a quarter, or by 0.04 × 10²¹ V/m² where it is small."]}, "run_times": {"this_property": ["r²SCAN single point with electric field gradients (8 atoms, 2,916 k-points): 15 s on 16 vCPUs (AMD EPYC).", "r²SCAN single point with electric field gradients (8 atoms, 1,372 k-points): 24 s on 4 vCPUs (AMD EPYC).", "Together these used 5.6 vCPU-minutes."]}}